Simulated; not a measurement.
{"formula": "Fe", "space_group": "Im-3m", "property": "relaxed structure and ground state", "method": {"name": "PBEsol", "program": "dft", "in_general": "The crystal is relaxed with density functional theory in a plane-wave PAW code, using PBEsol, a GGA functional, with spin. DFT starts from a learned potential's guess (PET-MAD or PET-OMat) where that lies near the starting structure, and from the starting structure too where the guess goes far. A few collinear magnetic orders are tried wherever a moment survives, and the relaxation keeps the starting symmetry unless such an order lowers it. All this is at 0 K, for perfectly ordered crystals, without zero-point energy, spin–orbit coupling, a Hubbard U or long-range dispersion forces."}, "structure": {"cell": {"a": 2.787}, "sites": [["Fe", "2a", 0, 0, 0]], "relaxed_in": "PBEsol", "starting_structure": "a measured one from the Crystallography Open Database", "before_relaxation": {"space_group": "Im-3m", "cell": {"a": 2.865}, "sites": [["Fe", "2a", 0, 0, 0]]}}, "values": {"volume_Å3_per_atom": 10.82, "density_g_per_cm3": 8.57, "formation_energy_eV_per_atom": 0.037, "band_gap_eV": 0.0, "magnetic_order": "ferromagnetic", "net_spin_moment_μB_per_formula_unit": 2.1, "largest_atomic_spin_moment_μB": 2.12}, "measured": ["Measured at 298 K: a = 2.865 Å (Zhang and Guyot, Physics and Chemistry of Minerals, 1999; COD 9006587). The relaxed volume is 8.0% smaller."], "notes_on_the_results": {"notes": ["Relaxed Fe: space group Im-3m, 1 atom in the primitive cell, 10.82 Å³ per atom, 8.57 g/cm³", "Neighbours: Fe has 14 Fe (8 at 2.41 and 6 at 2.79 Å).", "Formation energy: 0.037 eV per atom, from hcp Fe (space group P6_3/mmc, antiferromagnetic in PBEsol, unlike the real metal; PBEsol puts this form 37 meV per atom lower than bcc Fe).", "Magnetism: ferromagnetic, with a net moment of 2.10 μB per formula unit (μ₀M = 2.257 T). The moments within atomic spheres, whose radii are about 0.4 of each atom's shortest bond and so grow with it, are Fe 2.12 μB.", "This is the lowest state found from nine collinear starts. On the structure relaxed from parallel spins, rougher runs with fewer k-points give the states these energies in meV per Fe, by the share of Fe–Fe pairs that are opposed: parallel, 0; 1/4 at 2.41 Å and 1/3 at 2.79 Å, +86; half at 2.41 Å and all at 2.79 Å, +163; half at 2.41 Å and 1/3 at 2.79 Å, +183; half at 2.41 Å and 2/3 at 2.79 Å, +202; all at 2.41 Å and none at 2.79 Å (1.1 μB on Fe), +410. One opposed order ends in a cell of another shape, which differs from this one by a strain of up to 21%, and lies 31 meV per Fe above this state. That isn't a coupling of the spins, so the list's differences are counted instead. An order that turns over less often, as with two layers up and two down, or unevenly, as with one spin in four, lies closer to parallel spins, at +45 meV per Fe with the full k-points, but isn't counted as the best other state. The list leaves out the state without moments, which lies at +442.", "Band gap (PBEsol): none, so it is a metal. The density of states at the Fermi level, averaged over about 0.1 eV, is 0.94 per eV per atom. Its spin polarisation is 46%, in favour of the majority spin."]}, "run_times": {"this_calculation": ["PBEsol single point, 14 runs: from 1 s (1 atom, 10×10×10 k-mesh, spin-polarised) to 11 s (4 atoms, 2,000 k-points, spin-polarised, light settings) on 4 vCPUs, summing to 47 s.", "PBEsol relaxation, 7 runs (spin-polarised): from 10 s (1 atom, 20×20×20 k-mesh, 5 steps) to 2.6 min (4 atoms, 1,024 k-points, 18 steps) on 4 vCPUs, summing to 7.6 min.", "PBEsol relaxation (4 atoms, 5,120 k-points, spin-polarised, 9 steps): 21 s on 16 vCPUs (AMD EPYC).", "PBEsol single point with band energies (1 atom, 27×27×27 k-mesh, bands at 572 k-points, spin-polarised): 12 s on 4 vCPUs (Intel Xeon).", "Together these used 40 vCPU-minutes."]}}